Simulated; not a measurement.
{"formula": "Mg2Au3", "space_group": "I4/mmm", "property": "plasma frequency and Fermi velocity", "method": {"name": "r²SCAN", "program": "The DFT code and BoltzTraP2 26.3.1", "known_error": "In our tests on 28 metals, its plasma frequencies missed the measured ones by 13% in the median and were mostly too high, most of all in the magnets Fe and FeSn, at 1.7 and 2.6 times the measured."}, "notes": ["BoltzTraP2 interpolated the bands from 1470 irreducible k-points. The sums over the Fermi surface are at 300 K, without spin–orbit coupling. The plasma frequency is Drude's, unscreened. All electrons are taken to have one mean free path λ, which isn't calculated. Correlations that make electrons heavier are left out."], "values": {"plasma_frequency_eV": 7.25, "rms_fermi_velocity_1e5_m_per_s": 11.9, "resistivity_times_mean_free_path_1e-16_ohm_m2": 11.5, "lowest_plasma_frequency_eV": 6.52, "highest_plasma_frequency_eV": 7.59, "resistivity_times_mean_free_path_along_best_axis_1e-16_ohm_m2": 10.6, "resistivity_times_mean_free_path_along_worst_axis_1e-16_ohm_m2": 13.7}, "structure": {"cell": {"a": 3.421, "c": 14.949}, "sites": [["Mg", "4e", 0, 0, 0.3949], ["Au", "2a", 0, 0, 0], ["Au", "4e", 0, 0, 0.1953]], "relaxed_in": "r²SCAN", "starting_structure": "a calculated one from the Alexandria database"}, "ground_state": {"method": "r²SCAN", "program": "dft", "energy_above_hull_meV_per_atom": 0, "magnetic_order": "none"}, "notes_on_the_results": {"notes": ["The plasma frequency is 7.59 eV in the ab plane and 6.52 along c, with a root mean square of 7.25. On their own k-mesh, these sums have 0.25 states per eV and atom at the Fermi level.", "The resistivity times λ is 10.6 × 10⁻¹⁶ Ω m² in the ab plane and 13.7 along c, with a harmonic mean of 11.5."]}, "run_times": {"this_property": ["r²SCAN single point with band energies, 5 runs (5 atoms, 512 k-points): from 10 s (bands at 87 k-points) to 22 s (bands at 320 k-points) on 4 vCPUs (AMD EPYC), summing to 87 s.", "r²SCAN single point with band energies, 2 runs (5 atoms, 512 k-points): 12 s (bands at 525 k-points) and 20 s (bands at 1,470 k-points) on 16 vCPUs (AMD EPYC).", "BoltzTraP2, band interpolation and Boltzmann transport, 4 runs (5 atoms): from 9 s (3 bands, 87 irreducible k-points) to 18 s (4 bands, 1,470 irreducible k-points) on 4 vCPUs (Intel Xeon), summing to 47 s.", "Together these used 17 vCPU-minutes."]}}